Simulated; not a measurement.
{"material": "amorphous Si₃N₄", "defect": "Cd in place of Si", "method": "These results are calculated by density functional theory, in the hybrid HSE06 unless a key names another functional. The film is modelled by 6 periodic cells, with no surface, which were chosen from 32 for a low energy, a wide gap and few dangling bonds. First learned NEP potentials quenched them from the melt at about 20 K/ps and a chosen density, with springs against gas molecules, and the learned PET-MAD-S 1.6 annealed those. r²SCAN then aged each by keeping whichever of over 100 local disturbances lowered it, and r²SCAN+rVV10 relaxed it to zero stress. Plain r²SCAN then relaxed its atoms once more. Each site is a random Si atom of a cell. The film only relaxes about the defect, and isn't melted or annealed with it, so an impurity that was there during growth may be bonded otherwise. Our plane-wave PAW DFT code relaxed each charge at fixed volume and spin, first in r²SCAN (500 eV) from distorted starts and from the neighbouring charges' structures, and then in HSE06 (450 eV) from the best of those, at Γ. Spin–orbit coupling and zero-point motion are left out. Charged cells have Kumagai and Oba's correction, and vertical levels that of Gake et al., both in our own code, with the film's dielectric constants from perturbation theory in r²SCAN, at Γ in one to three of its cells. A carrier that is trapped away from the defect gets a point charge of its own, even in a neutral cell. Where such a neutral has one pair and no spin, the defect's point charge is shifted by the dipole of the ions' moves. With a distant carrier the correction is rough, and can be off by more than the error stated below.", "known_error": "In our tests, mostly on vacancies, H and main-group guests in oxides and nitrides, a site's thermodynamic level in HSE06 moved by 0.05 eV in VASP at the same structures (root mean square), by 0.2 in a cell four times as large, and by 0.2 with 60% more starts, which moved a mean of six sites by 0.1. Most hardly moved, and a few by 1 eV or more. Those starts moved HSE06's vertical levels by 0.4 eV, and formation energies in both HSE06 and r²SCAN by 0.2, apart from two sites in Si₃N₄. Where we compared them, HSE06's gaps of such cells lay from about 1.5 eV under measured ones (SiO₂ and AlN) to about 1 over (Nb₂O₅), so whether a level near an edge is in a real film's gap isn't settled.", "check_against_measurements": "We found no measured level of an identified defect in an amorphous nitride. In HSE06, eleven vertical levels in amorphous oxides were 0.9 eV from measured absorption, photoemission and detrapping energies (root mean square), which misses our bar of 0.6, though an absorption also has the attraction that these leave out. The error in a change was 1.2 eV, against 2.1 for predicting none. HSE06's thermodynamic levels in two silicate glasses failed against redox potentials in melts: under 80% of pairs were in order, and changes were worse than predicting none. A melt compensates each charge and these cells don't, and the errors follow the defect's charge, by about 1 eV for each unit.", "definitions": "A level is the Fermi level at which two relaxed charges are equal in energy, whatever barrier lies between them. A vertical level keeps the atoms of its first charge, and has no attraction between electron and hole. Each method's edges are its own highest filled and lowest empty levels of the same cell with nothing added. They can be tail states, and they and the film's own traps can lie on the miscoordinated atoms that a fast quench leaves. U is the level at which a charge gains an electron less that at which it loses one. It is given only at sites where every carrier is on or beside the defect, and the spin on the Cd changes in both steps with no bond between anions made or broken, so its mean needn't be the difference of the mean levels. A carrier counts as spread if under about half of it lies in a sphere of 15 atoms' volume. So small a cell can't hold a shallow, hydrogen-like state. A state with no unpaired electron is spin-restricted. Each method has its own state of each charge, which is the lowest that it found before any correction, except that one with a spread carrier has to be 0.7 eV lower to count, and one with a carrier trapped elsewhere 0.5 eV. Charges that weren't tried can be lower, as the film itself can trap further carriers. A bond is any contact within 0.45 Å of the covalent radii's sum that no third atom bridges at over 80°. But two cations, or two anions, that have two N or O neighbours in common count as bonded only if they share a filled orbital near the gap. Formation energies have the Fermi level at the method's own valence edge, and exchange atoms with hcp Cd and Si. They leave out what the glass itself gained, where undoing the defect shows a gain. If the Cd held all the change, its formal valence would be the charge plus 4.", "charges_tried": ["0", "−1", "−2"], "sites": 6, "levels": [{"charges": "0/−1", "above_valence_edge_in_hse06_ev": null, "below_conduction_edge_in_hse06_ev": null, "above_valence_edge_by_site_in_hse06_ev": [1.73, 1.98, null, 1.6, null, 0.75], "above_valence_edge_where_all_carriers_are_on_or_beside_the_defect_in_hse06_ev": null, "above_valence_edge_in_r2scan_ev": null, "notes_on_hse06": ["At 2 of the 6 sites there is no value, as at charge 0 two holes may do better in the bond that they make in the cell with nothing added, which the search didn't settle.", "At 1 of the 6 sites the spin changes on the atoms beside the Cd, and hardly on the Cd itself.", "At 1 of the 6 sites a carrier lies mainly on the film's atoms beyond the defect's first neighbours at charge −1, in a trap that the film has anyway or that the defect made.", "At 1 of the 6 sites a carrier lies mainly on the film's atoms beyond the defect's first neighbours at charge 0 and −1, in a trap that the film has anyway or that the defect made.", "At 1 of the 6 sites a carrier lies mainly on the film's atoms beyond the defect's first neighbours at charge 0, in a trap that the film has anyway or that the defect made."]}, {"charges": "−1/−2", "above_valence_edge_in_hse06_ev": {"mean": 1.11, "standard_deviation": 0.26, "sites": 6}, "below_conduction_edge_in_hse06_ev": {"mean": 3.1, "standard_deviation": 0.21, "sites": 6}, "above_valence_edge_by_site_in_hse06_ev": [1.28, 1.22, 0.89, 1.36, 1.22, 0.68], "above_valence_edge_where_all_carriers_are_on_or_beside_the_defect_in_hse06_ev": {"mean": 1.02, "standard_deviation": 0.28, "sites": 4}, "above_valence_edge_in_r2scan_ev": {"mean": 0.65, "standard_deviation": 0.16, "sites": 6}, "notes_on_hse06": ["At 4 of the 6 sites the spin changes on the atoms beside the Cd, and hardly on the Cd itself.", "At 2 of the 6 sites a carrier lies mainly on the film's atoms beyond the defect's first neighbours at charge −1, in a trap that the film has anyway or that the defect made."]}, {"charges": "0/−2", "above_valence_edge_in_hse06_ev": null, "below_conduction_edge_in_hse06_ev": null, "above_valence_edge_by_site_in_hse06_ev": [1.51, 1.6, null, 1.48, null, 0.72], "above_valence_edge_where_all_carriers_are_on_or_beside_the_defect_in_hse06_ev": null, "above_valence_edge_in_r2scan_ev": null, "notes_on_hse06": ["At 2 of the 6 sites there is no value, as at charge 0 two holes may do better in the bond that they make in the cell with nothing added, which the search didn't settle.", "At 2 of the 6 sites a carrier lies mainly on the film's atoms beyond the defect's first neighbours at charge 0, in a trap that the film has anyway or that the defect made."]}], "vertical_levels": [{"from_charge": "−1", "to_charge": "−2", "above_valence_edge_in_hse06_ev": {"mean": 1.9, "standard_deviation": 0.4, "sites": 4}, "below_conduction_edge_in_hse06_ev": {"mean": 2.26, "standard_deviation": 0.24, "sites": 4}, "above_valence_edge_by_site_in_hse06_ev": [2.31, null, 1.8, null, 2.12, 1.39], "notes_on_hse06": ["At 2 of the 6 sites there is no value, as a carrier lay away from the defect, the orbital nearest the gap wasn't the defect's, the changed state wasn't found on it, or a calculation failed. Any mean leaves such sites out."]}, {"from_charge": "−2", "to_charge": "−1", "above_valence_edge_in_hse06_ev": {"mean": 0.54, "sites": 1}, "below_conduction_edge_in_hse06_ev": {"mean": 3.89, "sites": 1}, "above_valence_edge_by_site_in_hse06_ev": [0.54, null, null, null, null, null], "notes_on_hse06": ["At 5 of the 6 sites there is no value, as a carrier lay away from the defect, the orbital nearest the gap wasn't the defect's, the changed state wasn't found on it, or a calculation failed. Any mean leaves such sites out."]}], "states_in_hse06": [{"charge": "0", "sites_by_where_its_carriers_lie": null, "sites_where_it_is_the_lowest_of_the_charges_tried_somewhere_in_the_gap": 4, "sites_where_the_lowest_charge_is_unknown_as_one_has_no_energy": 2, "sites_by_unpaired_electrons": null, "sites_by_element_with_most_spin": null, "sites_with_a_new_bond_between_anions": null, "bonds_of_the_added_Cd": null, "formation_energy_in_r2scan_ev": null}, {"charge": "−1", "sites_by_where_its_carriers_lie": {"on or beside the defect": 4, "some trapped elsewhere in the film": 2}, "sites_where_it_is_the_lowest_of_the_charges_tried_somewhere_in_the_gap": 0, "sites_where_the_lowest_charge_is_unknown_as_one_has_no_energy": 2, "sites_by_unpaired_electrons": {"1": 6}, "sites_by_element_with_most_spin": {"N": 6}, "the_guests_spin_and_bonds_are_of": "the 4 of these sites with no carrier elsewhere", "spin_on_the_added_Cd_where_the_state_has_unpaired_electrons": {"mean": 0.01, "standard_deviation": 0.02, "sites": 4}, "bonds_of_the_added_Cd": {"N": {"mean_number": 4.0, "mean_length_angstrom": 2.19}}, "formation_energy_in_r2scan_ev": {"mean": 6.35, "standard_deviation": 0.78, "sites": 6}}, {"charge": "−2", "sites_where_it_is_the_lowest_of_the_charges_tried_somewhere_in_the_gap": 4, "sites_where_the_lowest_charge_is_unknown_as_one_has_no_energy": 2, "sites_by_unpaired_electrons": {"0": 6}, "bonds_of_the_added_Cd": {"N": {"mean_number": 3.7, "mean_length_angstrom": 2.17}}, "formation_energy_in_r2scan_ev": {"mean": 6.99, "standard_deviation": 0.74, "sites": 6}}], "film": {"cells": 6, "atoms_in_a_cell": {"N": 64, "Si": 48}, "atoms_of_all_its_cells_by_number_of_bonds_in_r2scan": {"N": {"2": 9, "3": 355, "4": 20}, "Si": {"4": 277, "5": 11}}, "density_in_r2scan_rvv10_g_per_cm3": 3.07, "static_dielectric_constant_in_r2scan": 8.51, "electronic_dielectric_constant_in_r2scan": 4.21, "gap_in_hse06_ev": 4.21, "gap_in_r2scan_ev": 3.29, "cells_found_to_trap_one_hole_stably_with_nothing_added_in_hse06": "6 of 6", "level_of_that_hole_above_valence_edge_in_hse06_ev": {"mean": 0.37, "standard_deviation": 0.08, "sites": 6}, "cells_found_to_trap_one_electron_stably_with_nothing_added_in_hse06": "6 of 6", "level_of_that_electron_above_valence_edge_in_hse06_ev": {"mean": 3.05, "standard_deviation": 0.23, "sites": 6}}, "run_times": ["a batch of r²SCAN relaxations in our DFT code, 67 runs (112 atoms): 10 to 530 s each on 16 vCPUs (AMD EPYC, Intel Xeon).", "a batch of HSE06 relaxations in our DFT code, 39 runs (112 atoms): 22 to 696 s each on 16 vCPUs (AMD EPYC).", "a batch of HSE06 single points in our DFT code, 4 runs (112 atoms): 15 to 84 s each on 16 vCPUs (AMD EPYC).", "a further r²SCAN relaxation in our DFT code, 3 runs: 18 to 75 s each on 8 vCPUs (Intel Xeon).", "a further HSE06 relaxation in our DFT code, 3 runs: 75 to 210 s each on 8 vCPUs (Intel Xeon).", "a further HSE06 relaxation in our DFT code, 4 runs (112 atoms): 64 to 220 s each on 16 vCPUs (Intel Xeon).", "a further r²SCAN relaxation in our DFT code, 18 runs (112 atoms): 101 to 214 s each on 4 vCPUs (Intel Xeon).", "a further r²SCAN relaxation in our DFT code (112 atoms): 69 s on 16 vCPUs (Intel Xeon)."]}